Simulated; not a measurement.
{"formula": "FeCo5", "space_group": "P-1", "property": "Bader charges", "method": {"name": "r²SCAN, with Bader's analysis of the density", "program": "our DFT code", "known_error": "In our tests on over 100 crystals, our DFT code's and VASP's mean charges of an element differed by 0.01 e in the median, and by about 0.3 e at most, in perchlorates, where our DFT code's match a calculation with all the electrons."}, "notes": ["A Bader charge is not an oxidation state: in a salt it's usually smaller, and in an alloy it also counts how the atoms share the space.", "Our own script averages the atoms' charges, and gives any maximum of the density on a bond between two like atoms of a non-metal or metalloid to those atoms.", "Electrons between the atoms, as in an electride, count as an atom's unless the density has a maximum there.", "The remaining notes are on the crystal's structure and ground state.", "r²SCAN puts the magnetic metals Cr, Fe and Co too low in energy beside many of their compounds, so one that has been made can seem unstable, most of all where that element is among its competing phases.", "r²SCAN can give a metal moments that are too large, or that the real one lacks, and can choose the wrong order."], "values": {"mean_charges_e": {"Fe": 0.21, "Co": -0.04}, "mean_basin_volumes_Å3": {"Fe": 10.7, "Co": 11.2}}, "structure": {"cell": {"a": 2.436, "b": 4.663, "c": 6.123, "alpha": 77.94, "beta": 82.46, "gamma": 79.98}, "sites": [["Fe", "1a", 0, 0, 0], ["Co", "1e", 0.5, 0.5, 0], ["Co", "2i", 0.1631, 0.167, 0.334], ["Co", "2i", 0.3293, 0.3334, 0.6682]], "relaxed_in": "r²SCAN", "starting_structure": "a calculated one from the Alexandria database"}, "ground_state": {"method": "r²SCAN", "program": "our DFT code", "energy_above_hull_meV_per_atom": 17, "magnetic_order": "ferromagnetic"}, "run_times": {"this_property": ["Our DFT code, r²SCAN single point with Bader charges (6 atoms, 1,400 k-points, spin-polarised): 99 s on 16 vCPUs (Intel Xeon)."]}}